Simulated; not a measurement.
{"formula": "ZnGaAsS", "space_group": "R3m", "property": "point defect", "of": {"defect": "Si on Ga's site"}, "method": {"name": "DD-RSH-CAM supercell at one k-point, with the atoms held where r²SCAN left them after a search in PBEsol, and corrected for its size", "program": "VASP 6.6.1, with our DFT code for the band gap and the permittivities, and pydefect 0.10.1 for the correction", "known_error": "Seventeen donors' levels were 0.19 eV from measured ones on average, but the six deeper than 0.1 eV were 0.4 off and the worst 1.7."}, "notes": ["Charges from +1 to −1 were calculated, in a supercell of 48 atoms whose images lie 10.4 Å apart. There, at one mean-value k-point, away from Γ, VASP relaxed twelve defect structures with PBEsol, and then, with r²SCAN, the best at each charge that the defect held. A relaxation stops, often at its first step in the second functional, once it is predicted to gain under 4 meV more in the first or 8 meV in the second, and that gain is counted. One that runs out of steps may have up to 50 meV left. The size correction (after Kumagai and Oba) uses a static permittivity of 10.7 to 11.1 by axis.", "Only the nearest neighbours are listed, so longer bonds may be left out.", "A shallow level's depth isn't the hybrid's own, since the model takes its mass and permittivity from the study in r²SCAN.", "The remaining notes are on the crystal's structure and ground state.", "The gap in r²SCAN is typically 20 to 30% too narrow, by our tests."], "values": {"host_band_gap_eV": 2.19, "stable_charges": [1, 0], "transition_levels": [{"charges": "+1/0", "above_valence_band_eV": 2.17, "below_conduction_band_eV": 0.02, "kind": "shallow donor"}]}, "structure": {"cell": {"a": 3.922, "c": 19.163}, "sites": [["Zn", "3a", 0, 0, 0], ["Ga", "3a", 0, 0, 0.4974], ["As", "3a", 0, 0, 0.8732], ["S", "3a", 0, 0, 0.3748]], "relaxed_in": "r²SCAN", "starting_structure": "a calculated one, made by putting other elements into a structure from the Materials Project or the Crystallography Open Database and relaxing it with the learned potential PET-OMat"}, "ground_state": {"method": "r²SCAN", "program": "our DFT code", "energy_above_hull_meV_per_atom": 40, "magnetic_order": "none"}, "notes_on_the_results": {"notes": ["VASP then ran DD-RSH-CAM on three of the defect's structures and on the perfect cell, with the atoms held. Those are the states that were stable in r²SCAN or might become so, and the hybrid hasn't tested any other charge. The valence-band top is the perfect cell's highest level, moved by r²SCAN's step from its k-point to the true top, and the gap of 2.2 eV is DD-RSH-CAM's by our DFT code. DD-RSH-CAM's share of exact exchange falls from 100% at short range to 13% at long range, which is the inverse of the crystal's electronic permittivity, and is half way between at 0.4 Å.", "As the Fermi level rises through the gap, the defect's charge goes from +1 to 0. (+1/0) is shallow: no deeper state of its electron was found, and a hydrogen-like model with a calculated band mass of 0.15 free-electron masses binds it by roughly 0.016 eV. No negative state was found to be stable in the gap (though the crossing (+1/−1) lies only 0.12 eV inside the conduction band).", "Counting from the valence-band top, the study from r²SCAN's energies, in HSE06's gap of 1.9 eV, has (+1/0) shallow, about 0.016 eV from the conduction-band bottom by a hydrogen-like model.", "At a charge of +1, it has 1 S at 2.21 Å and 3 As at 2.35 Å, where Ga had 1 S at 2.35 Å and 3 As at 2.41 Å."]}, "run_times": {"this_property": ["Our DFT code, r²SCAN DFPT permittivity and Born charges with their ground state (4 atoms, 256 k-points, 864-point k-mesh for the density and further k-points of its own for the field's response): 74 s on 4 vCPUs (Intel Xeon 6975P-C).", "Our DFT code, RPA@r²SCAN dielectric matrix at one q-point with its ground state (4 atoms, 4 k-points, 764 empty bands, 150 eV screening cutoff): 8 s on 4 vCPUs (AMD EPYC).", "Our DFT code, DD-RSH-CAM single point (4 atoms, 196 k-points): 30 s on 16 vCPUs (AMD EPYC).", "Our DFT code, DD-RSH-CAM's screened stand-in single point with band energies (4 atoms, 196 k-points, bands at 1 k-point): 39 s on 16 vCPUs (AMD EPYC).", "Our DFT code, r²SCAN single point (4 atoms, 108 k-points): 7 s on 4 vCPUs (Intel Xeon).", "Our DFT code, HSE06 single point with band energies (4 atoms, 196 k-points, bands at 1 k-point): 32 s on 16 vCPUs (AMD EPYC).", "Our DFT code, r²SCAN single point with band energies (4 atoms, 256 k-points, bands at 4 k-points): 6 s on 4 vCPUs (AMD EPYC).", "Our DFT code, r²SCAN DFPT Γ-point phonons, permittivity and Born charges with their ground state (4 atoms, 256 k-points, 864-point k-mesh for the density and further k-points of its own for the field's response): 91 s on 4 vCPUs (AMD EPYC).", "pydefect, finite-size charge corrections, 16 runs: 2 to 3 s each on 4 vCPUs, summing to 36 s.", "Its runs, timed or not, include those on the perfect crystal, and the semilocal search for the defect's structures."]}}